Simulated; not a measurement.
{"film": "CoSi", "face": "CoSi(100)", "precursor": "CoCp2", "co_reactants": ["SiH4"], "abbreviations": {"CpH": "cyclopentadiene, C5H6", "Cp": "cyclopentadienyl, C5H5"}, "about": "A calculated cycle of thermal atomic layer deposition (ALD), in growth on one face of the film itself, so it says nothing of nucleation on another material. Its values are calculated, and use a measurement only where they say so. The precursor and the process may never have been tried, and volatility wasn't calculated. * marks an adsorbed species, (g) a gas and (s) a solid. Formulas show which atoms are joined, and no multiple bonds.", "caveat": "In rev-vdW-DF2's tests of this slab with Cl, CO and an adatom, a finer k-mesh than the energies' moved an energy of adsorption by up to 0.008 eV (0.5%), a wider cell (where the site was the same) by 0.005 eV (0.3%), and more held layers by 0.01 eV (0.7%), where the percentages are of those energies' mean size. The clean slab has no moment in rev-vdW-DF2, but r²SCAN+rVV10 has a magnetic state that is 20 meV an atom lower, which isn't used.", "series": ["Thermal ALD on CoSi(100) with SiH4, in which the metal's precursor changes", "Thermal ALD on CoSi(100) from CoCp2, in which the co-reactant changes", "Thermal ALD from CoCp2 and SiH4, in which the film or its face changes"], "conditions": "CoCp2 at 10 Pa for 2 s, then SiH4 at 100 Pa for 10 s, each followed by 5 s in vacuum.", "method": {"slab": "The slab was cut from the crystal at rev-vdW-DF2's lattice (a = 4.419 Å), and is 7.5 Å thick, with its lowest 50% of atoms held and Co and Si outermost. In rev-vdW-DF2 it had the lowest surface energy, by only 1 to 3%, of 29 endings of 6 low-index faces that aren't polar, each in its smallest cell, at chemical potentials midway between those of the film's equilibria with its two neighbouring solids.", "dft": "Plane-wave PAW DFT in our DFT code. Each adsorbed fragment and each step was calculated alone on a slab about 11 to 14 Å wide. Learned potentials proposed poses and paths, and rev-vdW-DF2 gave the structures and the adsorbates' harmonic vibrations. r²SCAN+rVV10, optB88-vdW and RPBE are single points on those. optB88-vdW is close kin to rev-vdW-DF2, so their agreement shows little. RPBE has no dispersion, and can leave a molecule unbound on those structures, which acts as a false barrier to its landing, so its kinetics means little for bulky precursors. r²SCAN+rVV10 would make this slab a magnet, so for states with a moment it ran without spin, and rev-vdW-DF2's change with spin was added. ", "network": "The steps were listed by rule: the loss of each ligand, the scissions of small fragments, chosen transfers of H and of ligands, and the ways to volatile products. A step outside that list may be faster. A metal complex or silane that any of our cycles doses is taken only in the pose in which it lands, even where a step makes it on the face. Some have a form that is lower by 0.2 to about 2 eV, so such a step can be far too slow. A larger ligand breaks down only by the one or two routes that a rough search with the learned potential PET-MAD found easiest, and takes H in one order. That choice matters: for one Ru precursor, adding other cycles' carbon fragments cut the growth 7 to 600 times, and the precursor's own deposition thousands of times.", "rates": "Harmonic transition-state theory, on the adsorbates' own modes less a saddle's lowest, with those under 50 cm⁻¹ raised to that, and ideal gases with their full entropy. There's no tunnelling, and equivalent paths count once. Diffusion and a molecule's landing in its adsorbed state are assumed to have no barrier. An atom joins or leaves a solid, with no barrier, as a bare adatom. On a flat face a lone one usually lies well above the solid, so the last ligand may leave more easily at a real step or island. A metal atom can also do so with one of the face's O, as at a kink, and in a further run with one halogen. Either can give etching, which may or may not be real. Where DFT's layers of a compound film's own elements, or of Al or Zn, gather into islands, atoms also pass straight between those and the solids, which can speed etching as well as growth, though a step's values are a lone adatom's. Other atoms first have to leave theirs.", "simulation": "Our own mean-field rate equations, with 15 sites a nm² and nothing fitted to measurements, ran from the clean face for up to 100 cycles. Residues can go on building up for thousands, so even a growth that isn't marked as still changing may later fall, or stop. By-products never return, one with a metal, Si or B but no C or H leaves no faster than its vapour pressure in that functional allows (where it isn't also a reactant, and the calculated solids and 100 Pa of O2 can make it up; RPBE's is often many powers of ten above the others', and can give false etching), and the face keeps its structure. In a cycle, residues stay on top and block the face, and a solid that their chemical potentials favour is only noted. The precursor was also run by itself, on the steps that all its cycles on this face share, and once more with its metal's carbides, nitrides, oxides and phosphides free to grow and one atomic layer of the film within reach. Any carbon of its own can also become graphite, with no barrier, in a third such run, and in no other. In those three its own O, and its N except on a nitride, are crowded as its other fragments are. No other solid has a surface of its own, so the model can miss the growth of an oxide that ends a real window. The cycles ended sooner only where they repeated exactly, or were very slow to integrate. Any others are marked as still changing if their deposit varied by over 5% plus 0.005 atoms a nm² in the last 30, unless they swing. A swing's mean can depend on the time steps. The metal and each calculated compound of the film's two elements can grow, with no barrier to nucleation or to mixing, though a bare metal atom reaches a compound only through its pure solid, and one atomic layer of the earlier film can react in each cycle, or in the whole of a reactant's run by itself. Many windows rest on that depth. Si or B that nothing takes up stays adsorbed, so its dose limits itself by assumption. Bare foreign adatoms that are under 1e-20 a site name no solid, unless the face also holds islands of them, or bare carbon chains.", "crowding": "A fragment's binding weakens as in DFT's layers of it, or of one with the same two or more atoms other than H, and steeply beyond the densest, which a small cell can make too sharp for a large ligand. Any other, and NH3, is raised by the layer's spreading pressure times its van der Waals footprint, and if it's volatile by at most its binding. Any attraction in DFT's layers is left out, unless single atoms gather into islands. A gas with a calculated vapour pressure counts as volatile above 1e-4 Pa, a sharp switch that can itself start or stop the growth. Only this cycle's own layers lend their curves, so another cycle on this face may crowd the same fragment differently. A molecule that may lie on top of the layer takes almost no room, so one that evaporates slowly can pile up past a layer. A metal complex's saddle is raised as its reactants are, and any other by the mean of its two sides. There are no hydrogen bonds between unlike species, so NH3 and H2O are hindered too much. In 5678 of our rev-vdW-DF2 calculations of a fragment or a saddle in a layer of another, made after this rule was chosen, the mean rise was 0.52 eV, and 0.80 eV by this rule, whose mean error was 0.50 eV (77% of the rises' mean size). 40% of those layers were of O, CO, Cl or F, and 75% on pure metals. A full layer can jam, since a step's products need their whole size in it, which can give a false lack of growth. Growth can be very sensitive to those sizes: making one residue 7% smaller cut one cycle's a hundredfold, and giving fragments that differ only in H their own sizes, in place of one, moved some onsets by over 200 K, in several functionals alike. The model also assumes that H crowds only H, that bare metal atoms crowd only each other, that a co-reactant's own O, N, halogen, Si, B, Al or Zn species crowd only each other (but for O beside a halide or oxide precursor), and that all the rest crowd each other. In DFT's layers those groups do crowd each other. The assumption stands in for a real layer's defects and for reactions on top of it, so the groups' amounts can add up to more than a real face holds. One further run has a single group. Where a layer was calculated in two cells, and its lone fragment binds more strongly in the wider one than in the narrower, that gain is left out, as is any smaller repulsion."}, "checks_against_measurements": ["This model missed our pass mark against published processes (70% of each outcome right, and temperatures within 50 K, better than guessing their median and 75% in order). So did an earlier version, whose cases guided its changes. It ran at its own doses, on flat faces, and is fitted to no case, but wasn't built blind to any. Growth counted, self-limited or not, at any temperature that the paper tried, unless one foreign solid stayed favoured. The figures are rev-vdW-DF2's. Its new cases are too few for a pass. Of 6 processes that grew the metal, it grew it in 3, but all of those are just old cases with one more dose. In 6 that grew an oxide or a nitride, it grew no metal, but nothing else either. For 7 precursors, its temperatures of decomposition were a mean 219 K from the published ones (42% of the absolute temperature; +162 K with its sign), or 120 K (23%; +40 K) if their carbon can become graphite, against 85 K for guessing their median. Many of the published ones are only upper bounds, and one is disputed. On the old cases, which are no test of the changes, it grew the metal in 19 of the 24 that did (RPBE in 4, and rev-vdW-DF2 in 2 if every adsorbate crowds every other), and wrongly in 3 of the 11 that didn't. It was off by 78 K (16%; +58 K) in 18 lowest reported temperatures of growth, against 47 K for guessing, and by 267 K (50%; +255 K) in 8 of decomposition, or 126 K (24%; +37 K) with graphite, against 86 K. Temperatures outside 50 to 650 °C count as those ends, and without graphite 9 of the 15 precursors didn't decompose below 650 °C. Most of the processes that grew the metal burn the ligands of Ru, Rh or Ir, and none confirms the model's growth from a chloride, or of a silicide or an aluminide.", "Against the tabulated enthalpies of 26 whole reactions of 12 precursors (halides, carbonyls and RuO₄), for each molecule of precursor, the mean absolute error was 1.57 eV (47% of the mean size) in rev-vdW-DF2, 1.59 (47%) in r²SCAN+rVV10, 1.94 (57%) in optB88-vdW and 1.76 (52%) in RPBE. Every one was too far uphill in every method, so the methods' spread doesn't show this error. VASP repeated three of them in all but RPBE, and was a further 0.05 to 0.36 eV uphill (2% to 13% of the error). In rev-vdW-DF2, 93 differences between them of over 0.3 eV (5.1 on average) were 15% off, and 95% had the right sign. So rev-vdW-DF2 missed our pass mark (0.5 eV and 15%). For 3 that burn two precursors' ligands, the mean absolute error was 5.53 eV (8.9% of the mean size) in rev-vdW-DF2, 4.46 (7.1%) in r²SCAN+rVV10, 5.67 (9.1%) in optB88-vdW and 4.88 (7.8%) in RPBE. So rev-vdW-DF2 missed our pass mark (the same).", "Against 15 barriers of small molecules on Ru, Rh, Ir and NiAl, derived from measurements (three are those of functionals that match molecular beams, one of them RPBE), the mean absolute error was 0.41 eV (46% of the mean size) in rev-vdW-DF2, 0.50 (55%) in r²SCAN+rVV10, 0.35 (39%) in optB88-vdW and 0.16 (18%) in RPBE. On average rev-vdW-DF2 put the 7 from the gas 0.56 eV (77%) too low, the 5 splittings on the surface 0.29 eV (31%) too low and the 3 recombinations 0.28 eV (22%) too high. In rev-vdW-DF2, 29 differences between them of over 0.2 eV (0.87 on average) were 58% off, and 86% had the right sign. So rev-vdW-DF2 missed our pass mark (0.2 eV and 25%, with differences under 50% off and 85% right in sign). RPBE met it. Trends between faces are barely tested. No measured case had a halogen, a precursor or a large ligand, or was on Mo or a silicide.", "Against 9 binding energies of H, O and small molecules on Ru, Rh and Ir, derived from measurements, the mean absolute error was 0.33 eV (29% of the mean size) in rev-vdW-DF2, 0.49 (43%) in r²SCAN+rVV10, 0.33 (29%) in optB88-vdW and 0.29 (25%) in RPBE. In rev-vdW-DF2, all of them were too strong. RPBE's error is mostly that of NH₃ and two alkanes, which it binds too weakly or not at all. In rev-vdW-DF2, 7 differences between them of over 0.2 eV (0.61 on average) were 25% off, and 100% had the right sign. So rev-vdW-DF2 missed our pass mark (0.2 eV and 25%, with differences under 50% off and 85% right in sign). Trends between faces are barely tested. No measured case had a halogen, a precursor or a large ligand, or was on Mo or a compound."], "this_network": {"fragments": 57, "steps": {"with a saddle": 70, "with no saddle on their lowest proposed path": 1, "with an estimated top": 2}, "layers": 12}, "how_steps_are_given": "Each functional's list is the reaction energy and the barrier (electronic, in eV), and log10 of the rate constant per second at 200, 300 and 400 °C. All are for the bare face, and count from reactants that lie apart, so crowding changes them. A rate is the constant times each reactant's coverage, and a landing's is for one site at its dose's pressure. The bonds and the prefactor are rev-vdW-DF2's, and the prefactor goes with the electronic barrier at 300 °C. The lists of fastest steps rank only scissions, chosen transfers and desorption, and not additions or most other reverse steps, which may be faster.", "cycle": {"simulation": "rev-vdW-DF2's at 425 °C", "outcome": "self-limited growth, off the film's composition, with solid SiC favoured", "its last cycle's balance for each Co atom, to two figures, without traces but with side reactions, which an endless supply of gas can make huge": "CoCp2(g) + 2 SiH4(g) → CoSi2(s) + 5 C2H2(g) + 4 H2(g)", "route": "One closed route along that cycle's net flows, for one unit of CoSi2. Others run beside it, so its net reaction needn't be the balance.", "net": {"reaction": "CoCp2(g) + 2 SiH4(g) → CoSi2(s) + 5 C2H2(g) + 4 H2(g)", "electronic energy, and free energy at 200, 300 and 400 °C with each gas at 1 bar, in eV": {"rev-vdW-DF2": [8.35, 3.71, 2.86, 1.98], "r²SCAN+rVV10": [9.13, 4.49, 3.63, 2.75], "optB88-vdW": [8.33, 3.7, 2.84, 1.96], "RPBE": [7.87, 3.23, 2.37, 1.5]}, "agreement": "The functionals agree on the sign at 300 °C, where they differ by up to 1.26 eV, or 43% of its mean size.", "by_other_methods": {"about": "Enthalpy at 298 K, partly from measurement. The gases and the solid's free atoms are in each method, in Gaussians, with rev-vdW-DF2's vibrations. The atoms condense by their elements' measured enthalpies of sublimation (CRC Handbook, 2000), and a compound forms from its elements in rev-vdW-DF2. It has no spin–orbit coupling, whose lowering of a heavy atom would put deposition further downhill. No rate or simulation uses it. Against the tabulated enthalpies of 12 reductions of gaseous halides and oxides by H₂, the mean absolute error was 0.46 eV (20% of the mean size) in ωB97M-V, 0.55 (23%) in ωB97M(2) and 0.35 (15%) in CCSD(T). So ωB97M-V missed our pass mark (0.5 eV and 15%). On the 26 reactions by which the slabs' methods were checked, the mean absolute error was 0.72 eV (21% of the mean size) in ωB97M-V, 0.85 (25%) in ωB97M(2) and 0.32 (9.4%) in CCSD(T). On the 3 that burn ligands, the mean absolute error was 1.68 eV (2.7% of the mean size) in ωB97M-V, 1.68 (2.7%) in ωB97M(2) and 0.32 (2.1%) in CCSD(T) (on the 1 that gave a value). No scored case had Rh or Ir. The double hybrid ωB97M(2) can break down on Ni and Co complexes: it gives 4.0 eV for Ni(CO)4 → Ni + 4 CO, over twice CCSD(T)'s 1.9. No scored case had Co.", "enthalpy_at_25_°C_eV": {"ωB97M-V": 7.02, "ωB97M(2)": 8.52}}}, "doses": [{"dose": "CoCp2", "sum": "CoCp2(g) + 2 Si* → CoSi2(s) + 2 C2H2(g) + 2 CHCHC* + H2(g)", "steps": [{"step": "CoCp2(g) → CoCp2*", "rev-vdW-DF2": [-1.41, 0.0, 3.8, 3.7, 3.7], "r²SCAN+rVV10": [-1.33, 0.0, 3.8, 3.7, 3.7], "optB88-vdW": [-1.4, 0.0, 3.8, 3.7, 3.7], "RPBE": [-0.28, 0.0, 0.6, 0.4, 0.2]}, {"step": "CoCp2* → Co(cyclo[CCHCHCHCH])(Cp)* + H*", "rev-vdW-DF2": [-1.28, 0.2, 11.4, 11.6, 11.7], "r²SCAN+rVV10": [-1.45, 0.09, 12.6, 12.6, 12.6], "optB88-vdW": [-1.04, 0.24, 11.0, 11.2, 11.4], "RPBE": [-0.05, 0.39, 9.4, 9.9, 10.3], "bonds_at_the_saddle": "C–H 1.55 Å", "log10_prefactor": 13.3}, {"step": "Co(cyclo[CCHCHCHCH])(Cp)* → Co(Cp)* + cyclo[CCHCHCHCH]*", "rev-vdW-DF2": [-0.3, 0.86, 4.2, 5.8, 6.9], "r²SCAN+rVV10": [-0.34, 0.98, 2.9, 4.7, 6.0], "optB88-vdW": [-0.43, 0.73, 5.5, 6.9, 7.9], "RPBE": [-0.71, 0.45, 8.4, 9.3, 9.9], "bonds_at_the_saddle": "Co–C 2.55 Å", "log10_prefactor": 13.3}, {"step": "Co(Cp)* → Co(cyclo[CCHCHCHCH])* + H*", "rev-vdW-DF2": [0.63, 0.87, 4.4, 5.8, 6.8], "r²SCAN+rVV10": [0.63, 0.87, 4.5, 5.9, 6.9], "optB88-vdW": [0.67, 0.96, 3.6, 5.1, 6.2], "RPBE": [0.76, 1.04, 2.7, 4.4, 5.6], "bonds_at_the_saddle": "C–H 1.75 Å", "log10_prefactor": 13.5}, {"step": "Co(cyclo[CCHCHCHCH])* → Co* + cyclo[CCHCHCHCH]*", "note": "Its lowest proposed path had no saddle. Any further barrier is the height of a pose on that path over the lowest one.", "rev-vdW-DF2": [1.32, 2.02, -6.6, -2.8, -0.1], "r²SCAN+rVV10": [1.53, 2.31, -9.6, -5.3, -2.3], "optB88-vdW": [1.29, 1.92, -5.5, -1.9, 0.6], "RPBE": [1.28, 1.76, -3.8, -0.5, 1.9], "log10_prefactor": 15.0}, {"step": "cyclo[CCHCHCHCH]* → cyclo[CCCHCHCH]* + H*", "times": "2", "rev-vdW-DF2": [0.58, 0.73, 7.0, 8.0, 8.8], "r²SCAN+rVV10": [0.56, 0.69, 7.5, 8.4, 9.1], "optB88-vdW": [0.7, 0.89, 5.3, 6.6, 7.6], "RPBE": [0.79, 1.02, 3.9, 5.5, 6.6], "bonds_at_the_saddle": "C–H 1.80 Å", "log10_prefactor": 14.5}, {"step": "cyclo[CCCHCHCH]* → CHCHCCCH*", "times": "2", "rev-vdW-DF2": [0.08, 1.25, 0.6, 2.8, 4.4], "r²SCAN+rVV10": [0.0, 1.3, 0.1, 2.4, 4.0], "optB88-vdW": [0.1, 1.31, 0.0, 2.4, 4.0], "RPBE": [0.04, 1.34, -0.3, 2.1, 3.8], "bonds_at_the_saddle": "C–C 2.25 Å", "log10_prefactor": 13.9}, {"step": "CHCHCCCH* → CHCHC* + CHC*", "times": "2", "rev-vdW-DF2": [0.75, 1.19, 1.1, 3.3, 4.8], "r²SCAN+rVV10": [0.73, 1.21, 0.9, 3.1, 4.7], "optB88-vdW": [0.63, 1.11, 2.0, 4.0, 5.4], "RPBE": [0.61, 1.19, 1.1, 3.3, 4.8], "bonds_at_the_saddle": "C–C 2.17 Å", "log10_prefactor": 13.8}, {"step": "CHC* + H* → C2H2*", "times": "2", "rev-vdW-DF2": [-0.6, 0.18, 10.6, 10.9, 11.1], "r²SCAN+rVV10": [-0.57, 0.17, 10.8, 11.1, 11.3], "optB88-vdW": [-0.53, 0.3, 9.3, 9.9, 10.3], "RPBE": [-0.45, 0.52, 7.1, 8.0, 8.7], "bonds_at_the_saddle": "C–H 1.78 Å", "log10_prefactor": 12.5}, {"step": "C2H2* → C2H2(g)", "times": "2", "rev-vdW-DF2": [2.07, 2.07, -4.1, -0.4, 2.2], "r²SCAN+rVV10": [2.26, 2.26, -6.2, -2.1, 0.7], "optB88-vdW": [1.93, 1.93, -2.7, 0.8, 3.2], "RPBE": [1.34, 1.34, 3.7, 6.0, 7.7], "log10_prefactor": 17.8}, {"step": "2 H* → H2*", "rev-vdW-DF2": [-0.21, 0.22, 11.6, 12.0, 12.3], "r²SCAN+rVV10": [-0.26, 0.16, 12.2, 12.5, 12.7], "optB88-vdW": [-0.2, 0.26, 11.1, 11.6, 11.9], "RPBE": [-0.21, 0.26, 11.1, 11.6, 11.9], "bonds_at_the_saddle": "H–H 1.97 Å", "log10_prefactor": 13.9}, {"step": "H2* → H2(g)", "rev-vdW-DF2": [0.66, 0.66, 8.5, 9.6, 10.3], "r²SCAN+rVV10": [0.83, 0.83, 6.6, 8.0, 9.0], "optB88-vdW": [0.59, 0.59, 9.2, 10.2, 10.8], "RPBE": [0.44, 0.44, 10.8, 11.5, 11.9], "log10_prefactor": 15.3}, {"step": "Co* → Co(s)", "note": "r²SCAN+rVV10's energy is left out, since the adatom's borrowed change with spin wouldn't cancel against the solid's own. That functional's simulation still uses it.", "reaction_energy_eV": {"rev-vdW-DF2": -1.12, "optB88-vdW": -1.08, "RPBE": -0.96}}, {"step": "1/2 Co(s) + Si* → 1/2 CoSi2(s)", "times": "2", "reaction_energy_eV": {"rev-vdW-DF2": -0.59, "r²SCAN+rVV10": -0.55, "optB88-vdW": -0.58, "RPBE": -0.57}}]}, {"dose": "SiH4", "sum": "2 CHCHC* + 2 SiH4(g) → 3 C2H2(g) + 3 H2(g) + 2 Si*", "steps": [{"step": "CHCHC* → CHC* + CH*", "times": "2", "rev-vdW-DF2": [0.82, 1.8, -5.2, -1.9, 0.4], "r²SCAN+rVV10": [0.73, 1.83, -5.5, -2.2, 0.2], "optB88-vdW": [0.71, 1.74, -4.5, -1.4, 0.9], "RPBE": [0.78, 1.8, -5.1, -1.9, 0.4], "bonds_at_the_saddle": "C–C 1.90 Å", "log10_prefactor": 13.9}, {"step": "SiH4(g) → SiH4*", "times": "2", "rev-vdW-DF2": [-1.07, 0.0, 5.2, 5.1, 5.1], "r²SCAN+rVV10": [-1.32, 0.0, 5.2, 5.1, 5.1], "optB88-vdW": [-0.95, 0.0, 5.2, 5.1, 5.1], "RPBE": [-0.51, 0.0, 5.2, 5.1, 5.1]}, {"step": "SiH4* → SiH3* + H*, with no saddle by assumption", "times": "2", "note": "Many starts of SiH4* fell apart as they relaxed on the learned potential PET-MAD, so the simulation lets it split and rejoin with no saddle, beside any path that has one. DFT didn't test that.", "reaction_energy_eV": {"rev-vdW-DF2": -0.36, "r²SCAN+rVV10": -0.41, "optB88-vdW": -0.27, "RPBE": -0.25}}, {"step": "SiH3* → SiH2* + H*", "times": "2", "rev-vdW-DF2": [0.04, 0.2, 11.6, 11.9, 12.1], "r²SCAN+rVV10": [-0.02, 0.16, 12.1, 12.3, 12.5], "optB88-vdW": [0.09, 0.25, 11.1, 11.5, 11.8], "RPBE": [0.06, 0.18, 11.8, 12.1, 12.3], "bonds_at_the_saddle": "Si–H 2.28 Å", "log10_prefactor": 13.7}, {"step": "SiH2* → SiH* + H*", "times": "2", "rev-vdW-DF2": [0.24, 0.24, 11.4, 11.8, 12.0], "r²SCAN+rVV10": [0.4, 0.4, 9.8, 10.5, 11.0], "optB88-vdW": [0.25, 0.25, 11.4, 11.8, 12.0], "RPBE": [0.24, 0.24, 11.3, 11.7, 11.9], "bonds_at_the_saddle": "Si–H 2.51 Å", "log10_prefactor": 13.9}, {"step": "SiH* → Si* + H*", "times": "2", "rev-vdW-DF2": [-0.04, 0.01, 12.9, 12.9, 13.0], "r²SCAN+rVV10": [-0.05, 0.0, 13.0, 13.1, 13.1], "optB88-vdW": [-0.04, 0.03, 12.7, 12.8, 12.8], "RPBE": [-0.05, 0.02, 12.9, 12.9, 13.0], "bonds_at_the_saddle": "Si–H 2.17 Å", "log10_prefactor": 13.1}, {"step": "CH* → C* + H*", "rev-vdW-DF2": [1.08, 1.85, -4.7, -1.5, 0.7], "r²SCAN+rVV10": [1.25, 2.02, -6.4, -2.9, -0.5], "optB88-vdW": [1.06, 1.87, -4.9, -1.7, 0.6], "RPBE": [1.26, 1.9, -5.2, -1.9, 0.4], "bonds_at_the_saddle": "C–H 1.77 Å", "log10_prefactor": 14.8}, {"step": "CH* + C* → CHC*", "rev-vdW-DF2": [-0.55, 0.92, 3.7, 5.4, 6.6], "r²SCAN+rVV10": [-0.52, 0.98, 3.1, 4.9, 6.1], "optB88-vdW": [-0.56, 0.99, 3.0, 4.8, 6.0], "RPBE": [-1.03, 0.75, 5.5, 6.9, 7.8], "bonds_at_the_saddle": "C–C 2.17 Å", "log10_prefactor": 13.5}, {"step": "CHC* + H* → C2H2*", "times": "3", "values": "as above"}, {"step": "C2H2* → C2H2(g)", "times": "3", "values": "as above"}, {"step": "2 H* → H2*", "times": "3", "values": "as above"}, {"step": "H2* → H2(g)", "times": "3", "values": "as above"}]}]}, "competing_reactions": {"fastest_steps_of_each_reactant_and_ligand": {"CoCp2*": [{"step": "CoCp2* → Co(cyclo[CCHCHCHCH])(Cp)* + H*", "values": "as above"}, {"step": "CoCp2* → CoCp2(g)", "rev-vdW-DF2": [1.41, 1.41, 4.1, 6.5, 8.2], "r²SCAN+rVV10": [1.33, 1.33, 4.9, 7.2, 8.7], "optB88-vdW": [1.4, 1.4, 4.2, 6.5, 8.2], "RPBE": [0.28, 0.28, 13.0, 13.1, 13.1], "log10_prefactor": 18.9}, {"step": "CoCp2* → Co(Cp)* + (Cp)*", "note": "Its top isn't a converged saddle, but is held where a learned potential's was.", "rev-vdW-DF2": [-1.9, 1.27, 0.0, 2.3, 3.9], "r²SCAN+rVV10": [-2.03, 1.4, -1.3, 1.2, 3.0], "optB88-vdW": [-1.87, 1.21, 0.8, 2.9, 4.4], "RPBE": [-1.21, 1.55, -2.9, -0.1, 1.9], "log10_prefactor": 13.5}], "SiH4*": [{"step": "SiH4* → SiH3* + H*", "rev-vdW-DF2": [-0.36, 0.09, 12.0, 12.1, 12.2], "r²SCAN+rVV10": [-0.41, 0.17, 11.1, 11.4, 11.6], "optB88-vdW": [-0.27, 0.07, 12.2, 12.3, 12.4], "RPBE": [-0.25, 0.11, 11.7, 11.9, 12.0], "bonds_at_the_saddle": "Si–H 1.93 Å", "log10_prefactor": 12.9}, {"step": "SiH4* → SiH4(g)", "rev-vdW-DF2": [1.07, 1.07, 4.8, 6.7, 8.0], "r²SCAN+rVV10": [1.32, 1.32, 2.1, 4.5, 6.1], "optB88-vdW": [0.95, 0.95, 6.0, 7.7, 8.9], "RPBE": [0.51, 0.51, 10.7, 11.6, 12.1], "log10_prefactor": 16.1}], "(Cp)*": [{"step": "(Cp)* → cyclo[CCHCHCHCH]* + H*", "rev-vdW-DF2": [0.32, 1.12, 2.5, 4.3, 5.6], "r²SCAN+rVV10": [0.24, 1.03, 3.4, 5.1, 6.2], "optB88-vdW": [0.4, 1.32, 0.3, 2.5, 4.0], "RPBE": [0.44, 1.47, -1.2, 1.2, 3.0], "bonds_at_the_saddle": "C–H 1.81 Å", "log10_prefactor": 14.1}, {"step": "(Cp)* → CHCHCHCHCH*", "rev-vdW-DF2": [0.24, 1.07, 2.2, 4.1, 5.4], "r²SCAN+rVV10": [0.14, 1.08, 2.1, 4.0, 5.4], "optB88-vdW": [0.25, 1.09, 2.0, 3.9, 5.3], "RPBE": [0.38, 1.15, 1.4, 3.4, 4.8], "bonds_at_the_saddle": "C–C 2.30 Å", "log10_prefactor": 13.5}]}, "the_precursor_alone": {"about": "One dose and purge of the precursor on the clean face at 400 °C, in rev-vdW-DF2's simulation.", "gases_given_off_less_taken_up_per_nm2": {"H2(g)": 4.0, "CoCp2(g)": -1.8, "C2H2(g)": 1.1}, "left_on_each_nm2": {"CHCHC*": 2.5, "C2*": 1.8, "cyclo[CCCHCHCH]*": 0.45, "CHCHCCCH*": 0.39, "CHCHCHC*": 0.16}, "one_of_its_routes": "CoSi(s) + CoCp2(g) → Co2Si(s) + 2 cyclo[CCCHCHCH]* + 2 H2(g)", "steps": [{"step": "CoCp2(g) → CoCp2*", "values": "as above"}, {"step": "CoCp2* → Co(cyclo[CCHCHCHCH])(Cp)* + H*", "values": "as above"}, {"step": "Co(cyclo[CCHCHCHCH])(Cp)* → Co(Cp)* + cyclo[CCHCHCHCH]*", "values": "as above"}, {"step": "Co(Cp)* → Co(cyclo[CCHCHCHCH])* + H*", "values": "as above"}, {"step": "Co(cyclo[CCHCHCHCH])* → Co* + cyclo[CCHCHCHCH]*", "values": "as above"}, {"step": "cyclo[CCHCHCHCH]* → cyclo[CCCHCHCH]* + H*", "times": "2", "values": "as above"}, {"step": "2 H* → H2*", "times": "2", "values": "as above"}, {"step": "H2* → H2(g)", "times": "2", "values": "as above"}, {"step": "Co* → Co(s)", "values": "as above"}, {"step": "2 CoSi(s) → Co2Si(s) + Si*", "reaction_energy_eV": {"rev-vdW-DF2": 0.94, "r²SCAN+rVV10": 0.9, "optB88-vdW": 0.84, "RPBE": 0.96}}, {"step": "Co(s) + Si* → CoSi(s)", "reaction_energy_eV": {"rev-vdW-DF2": -1.09, "r²SCAN+rVV10": -0.94, "optB88-vdW": -1.0, "RPBE": -1.05}}]}, "by_thermodynamics": {"about": "Each reactant's most favourable overall reaction by itself or with the film, whatever its rate, among the calculated solids and this network's gases, by rev-vdW-DF2's free energy at 300 °C.", "CoCp2": {"reaction": "CoSi(s) + CoCp2(g) → Co2Si(s) + 15/2 C(s) + 5/2 CH4(g)", "electronic energy, and free energy at 200, 300 and 400 °C with each gas at 1 bar, in eV": {"rev-vdW-DF2": [-5.13, -5.8, -5.93, -6.04], "r²SCAN+rVV10": [-5.13, -5.8, -5.93, -6.04], "optB88-vdW": [-5.28, -5.94, -6.07, -6.19], "RPBE": [-4.04, -4.71, -4.84, -4.95]}, "agreement": "The functionals agree on the sign at 300 °C, where they differ by up to 1.23 eV, or 22% of its mean size."}, "SiH4": {"reaction": "CoSi(s) + SiH4(g) → CoSi2(s) + 2 H2(g)", "electronic energy, and free energy at 200, 300 and 400 °C with each gas at 1 bar, in eV": {"rev-vdW-DF2": [-0.4, -0.92, -1.02, -1.12], "r²SCAN+rVV10": [-0.43, -0.95, -1.04, -1.14], "optB88-vdW": [-0.32, -0.84, -0.93, -1.04], "RPBE": [-0.15, -0.67, -0.77, -0.87]}, "agreement": "The functionals agree on the sign at 300 °C, where they differ by up to 0.27 eV, or 29% of its mean size."}}, "decomposition_in_the_gas": {"method": "Single points in Gaussian bases in our DFT code, on PBE0-D3(BJ) structures, for the single steps that a search with the learned potential OrbMol-v2 found likeliest. Saddles have transition-state theory's rates, and bonds that break without one a ceiling, from rejoining at every collision. The rates are for 10 Pa of the vapour in 100 Pa of N2, and are forward ones alone, so less is lost where the products rejoin. Surfaces, chains and routes of several steps aren't counted, and can be far faster. Against 5 measured rates of silanes' and aluminium alkyls' eliminations at high pressure, the rates were off by a mean factor of 18.1 in ωB97M-V, 19.8 in PBE0-D3(BJ) and 86.0 in r²SCAN-D4. As free-energy barriers, in ωB97M-V, 8 differences between them of over 0.2 eV (0.68 on average) were 29% off, and 100% had the right sign. So ωB97M-V missed our pass mark (tenfold, with differences under 50% off and 85% right in sign). No transition metal's rate was checked, nor the slowing at low pressure. These rates aren't in the simulation.", "CoCp2": {"fastest_at_400_°C": "CoCp2 → CoCp + Cp", "doubts": ["Some of these results are doubtful; see the notes after them."], "log10 of a ceiling on the calculated channels' forward rate per second at 200, 300 and 400 °C": {"ωB97M-V": [-18.3, -11.6, -6.9], "PBE0-D3(BJ)": [-18.1, -11.4, -6.7], "r²SCAN-D4": [-22.8, -15.3, -10.0], "ωB97M(2)": [-30.3, -21.5, -15.3], "CCSD(T)": [-26.1, -18.1, -12.4]}, "notes_on_the_results": {"doubts": ["ωB97M-V's energy of CoCp2 → CoCp + Cp is 71 kJ/mol below CCSD(T)'s 435 (both electronic), so the main value is unsure.", "The energy of CoCp2 → CoCp + Cp by ωB97M(2) lies 68 kJ/mol outside the other functionals' 361 to 404 (all electronic). Either side may be wrong."]}}, "SiH4": {"fastest_at_400_°C": "SiH4 → SiH2 + H2", "doubts": ["This molecule is one of the check's. At 837 °C and high pressure, ωB97M-V's rate for single molecules is 7.4 times too slow."], "log10 of the calculated channels' forward rate per second at 200, 300 and 400 °C": {"ωB97M-V": [-13.9, -9.4, -6.3], "PBE0-D3(BJ)": [-14.8, -10.2, -6.9], "r²SCAN-D4": [-15.2, -10.5, -7.2], "ωB97M(2)": [-14.9, -10.2, -7.0], "CCSD(T)": [-14.4, -9.8, -6.7]}}}}, "simulated_growth": {"about": "Simulated every 25 °C. Growth is the metal's atoms a nm² in the last cycle, and counts from 0.15. It's unlimited, as in chemical vapour deposition, if it's over 30 or if a dose of the precursor by itself still deposits over a quarter as much after 200 to 1,900 s of it, on the shared steps, which lack any traps or routes that this cycle's add. That deposit may then still be changing, by tenfold or more. What one reactant deposits otherwise is named at about that share, and etching is a net loss of the metal. Such rates assume an endless supply of gas. Self-limited growth needn't be saturated, since the cycle may clear the residues that stop a reactant by itself. A window is where growth is self-limited, the metal's share of the deposit is within 9 at.% of the film's, the precursor doesn't go on depositing with its residues, and no foreign solid is named. One is named only if it's favoured at the end of every dose (in unlimited growth, of the precursor's), among the elements and the incomplete set of compounds, nearly all binary, that were calculated. The face also has to hold over one atom a nm² of each of its foreign elements, even if only in whole ligands, so a solid may be favoured within a window too. Of several, the one that gains most for each of its atoms is named, though another may be more stable. All four functionals put every checked deposition from a halide, a carbonyl or RuO4 too far uphill, by about half of its enthalpy's mean size, so a lack of growth, or etching, may be false even where they agree.", "doubt": "Any metal from the precursor by itself grows at this compound face's rates, though it would soon cover the face, so such growth may be false. The precursor's carbon has no sink in the model's main runs, so any that stays shuts the face, and limits the growth by assumption. A lack of deposition by the precursor alone, or a window's upper end, is therefore no sign that it's stable. In the other limit, if its carbon can also become graphite with no barrier, which may be too easy, the precursor alone first goes on depositing at 400 °C in rev-vdW-DF2. Only bare C atoms and chains become graphite, so any other fragments can jam the face, and delay that by over 100 K.", "rev-vdW-DF2": {"outcomes": {"50 °C": "no growth of CoSi", "75 to 200 °C": "no growth of CoSi, with solid SiC favoured", "225 to 275 °C": "no growth of CoSi, with solid C favoured", "300 to 400 °C": "no growth of CoSi, with solid SiC favoured", "425 to 450 °C": "self-limited growth, off the film's composition, with solid SiC favoured", "475 to 650 °C": "self-limited growth, off the film's composition, with solid C favoured"}, "°C": [100, 150, 200, 250, 300, 350, 400], "Co in a cycle": [0, 0, 0, 0, 0, 0.0069, 0.075], "Si in a cycle": [0, 0, 0, 0, 0.0079, 0.014, 0.15], "Co from the precursor alone, with no sink for its carbon": [0, 0, 0, 0, 0.014, 0, 0], "Co from the precursor alone, if its residues can form solids, and its carbon graphite, with no barrier": [0, 0, 0, 0, 0.018, 0, 2.2], "still_changing_in_the_last_cycle": "300 °C", "C left in broken ligands by its first dose": [9.6, 10, 13, 17, 17, 16, 16], "at_400_°C_where_the_cycles_give_no_growth": {"left_on_each_nm2": {"Si*": 15, "C2*": 3.3, "CHCHCHC*": 1.5, "CHCHC*": 0.49}, "most_limiting_step": "C2H2* → C2H2(g), in the dose and purge of CoCp2. Its barrier on the bare face is 2.07 eV. Made ten times faster both ways, it raises the growth a few cycles later from 0.075 to 0.32, the most of 22 tried that pile up no residue. Over the last 20 of 200 more cycles the mean growth is 0.3 with that haste, and 0.075 without."}}, "r²SCAN+rVV10": {"outcomes": {"50 °C": "no growth of CoSi", "75 to 650 °C": "no growth of CoSi, with solid SiC favoured"}, "°C": [100, 150, 200, 250, 300, 350, 400], "Co in a cycle": [0, 0, 0, 0, 0, 0, 0], "Si in a cycle": [0, 0, 0, 0, 0, 0.0098, 0.0072], "Co from the precursor alone, with no sink for its carbon": [0, 0, 0, 0, 0, 0, 0.021], "Co from the precursor alone, if its residues can form solids, and its carbon graphite, with no barrier": [0, 0, 0, 0, 0, 0, 0.018], "still_changing_in_the_last_cycle": "375 °C", "C left in broken ligands by its first dose": [9.5, 9.5, 11, 15, 16, 16, 16], "at_400_°C_where_the_cycles_give_no_growth": {"left_on_each_nm2": {"Si*": 15, "C2*": 3.5, "CHCHCHC*": 1.6, "CHCHC*": 0.39}, "most_limiting_step": "C2H2* → C2H2(g), in the dose and purge of CoCp2. Its barrier on the bare face is 2.26 eV. Made ten times faster both ways, it raises the growth a few cycles later from 0.0036 to 0.0059, the most of 20 tried that pile up no residue. Over the last 20 of 200 more cycles the mean growth is 0.0086 with that haste, and 0.0033 without."}}, "optB88-vdW": {"outcomes": {"50 °C": "no growth of CoSi", "75 to 200 °C": "no growth of CoSi, with solid SiC favoured", "225 to 250 °C": "no growth of CoSi, with solid C favoured", "275 to 375 °C": "no growth of CoSi, with solid SiC favoured", "400 to 475 °C": "self-limited growth, off the film's composition, with solid SiC favoured", "500 to 650 °C": "self-limited growth, off the film's composition, with solid C favoured"}, "°C": [100, 150, 200, 250, 300, 350, 400], "Co in a cycle": [0, 0, 0, 0.0067, 0, 0.0097, 0.44], "Si in a cycle": [0, 0, 0, 0.013, 0.0054, 0.019, 0.88], "Co from the precursor alone, with no sink for its carbon": [0, 0, 0, 0, 0.019, 0, 0.022], "Co from the precursor alone, if its residues can form solids, and its carbon graphite, with no barrier": [0, 0, 0, 0, 0.024, 0, 2.7], "still_changing_in_the_last_cycle": "275 °C", "C left in broken ligands by its first dose": [9.3, 8.7, 12, 16, 16, 16, 16], "at_375_°C_where_the_cycles_give_no_growth": {"left_on_each_nm2": {"Si*": 15, "CHCHCHC*": 3.0, "C2*": 0.57, "CHCHC*": 0.42}, "most_limiting_step": "C2H2* → C2H2(g), in the dose and purge of CoCp2. Its barrier on the bare face is 1.93 eV. Made ten times faster both ways, it raises the growth a few cycles later from 0.1 to 0.3, the most of 16 tried that pile up no residue. Over the last 20 of 200 more cycles the mean growth is 0.31 with that haste, and 0.1 without."}}, "RPBE": {"outcomes": {"50 °C": "no growth of CoSi", "75 °C": "no growth of CoSi, with solid SiC favoured", "100 to 650 °C": "no growth of CoSi, with solid C favoured"}, "°C": [100, 150, 200, 250, 300, 350, 400], "Co in a cycle": [0, 0, 0, 0, 0.0079, 0.02, 0.013], "Si in a cycle": [0, 0, 0, 0, 0.016, 0.041, 0.027], "Co from the precursor alone, with no sink for its carbon": [0, 0, 0, 0.0069, 0.0078, 0.009, 0.0097], "Co from the precursor alone, if its residues can form solids, and its carbon graphite, with no barrier": [0, 0, 0, 0.015, 0.018, 0.053, 0.069], "C left in broken ligands by its first dose": [0.073, 0.12, 0.23, 0.34, 0.44, 0.49, 0.55], "at_400_°C_where_the_cycles_give_no_growth": {"left_on_each_nm2": {"Si*": 15, "C2*": 1.0}, "most_limiting_step": "CoCp2* → Co(cyclo[CCHCHCHCH])(Cp)* + H*, in the dose and purge of CoCp2. Its barrier on the bare face is 0.39 eV. Made ten times faster both ways, it raises the growth a few cycles later from 0.013 to 0.12, the most of 17 tried that pile up no residue. Over the last 20 of 200 more cycles the mean growth is 0.13 with that haste, and 0.013 without."}}, "rev-vdW-DF2, if every adsorbate crowds every other": {"50 to 200 °C": "no growth of CoSi", "225 to 275 °C": "no growth of CoSi, with solid C favoured", "300 °C": "no growth of CoSi, with solid SiC favoured", "325 to 425 °C": "no growth of CoSi, with solid C favoured", "450 to 650 °C": "no growth of CoSi; the precursor by itself deposits more if its residues can form Co3C (which is unstable to its elements at 300 °C, and so stands for an impure film)"}}, "one_simulated_cycle": {"about": "Cycle 100 of rev-vdW-DF2's simulation at 425 °C, on each nm². Only the largest amounts are given.", "doses": [{"dose": "CoCp2", "gases_given_off_less_taken_up": {"C2H2(g)": 0.47, "CoCp2(g)": -0.17, "H2(g)": 0.095}, "left_after_its_purge": {"Si*": 15, "C2*": 5.0, "CHCHCHC*": 0.67, "CHCHC*": 0.42}, "change_in_solids": {"CoSi2(s)": 0.17}}, {"dose": "SiH4", "gases_given_off_less_taken_up": {"H2(g)": 0.57, "C2H2(g)": 0.36, "SiH4(g)": -0.33}, "left_after_its_purge": {"Si*": 15, "C2*": 5.0, "CHCHCHC*": 0.62, "CHCHC*": 0.22}, "change_in_solids": {}}]}, "simulated_window_up_to_400_°C": {"rev-vdW-DF2": "none", "r²SCAN+rVV10": "none", "optB88-vdW": "none", "RPBE": "none", "agreement": "No functional has one.", "rev-vdW-DF2, if every adsorbate crowds every other": "none", "self-limited growth, without the window's other conditions": {"rev-vdW-DF2": "none", "r²SCAN+rVV10": "none", "optB88-vdW": "400 °C", "RPBE": "none"}}}